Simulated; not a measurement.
{"reaction": "Ga(NEtMe)3 → GaH(NEtMe)2 + MeN=CHMe", "what": "β-Hydride elimination from NEtMe in tris(ethylmethylamido)gallium, in the gas", "ligands": {"NEtMe": "ethylmethylamido"}, "about": "Each species is calculated as one uncharged molecule in vacuum, in its lowest form found, whatever its form in a real solid, liquid or vapour. Molecules are chosen to fill series, and some have never been made.", "series": ["β-Hydride elimination from NEtMe in M(NEtMe)3, in the gas", "β-Hydride elimination from X in GaX3, in the gas", "β-Hydride elimination from NEtMe in Ga(NEtMe)Z2, in the gas"], "method": {"program": "The DFT code, in Gaussian basis sets, with all electrons and scalar relativity (X2C).", "structures": "Shapes, conformers and spins were searched with the learned potential OrbMol-v2. The lowest few of each spin were then relaxed in PBE0-D3(BJ), which also gave the harmonic vibrations. That used x2c-TZVPPall on C and H, and the energies' basis on other atoms.", "energies": "Single points on those structures, each with a search for lower electronic states, in x2c-TZVPPall (quadruple zeta from K on) with added diffuse functions, and with no counterpoise correction. Open shells are unrestricted, and so is a singlet where that lowers it. Each species has the spin that is lowest in ωB97M-V, which is the main method. ωB97M(2) is a double hybrid.", "CCSD(T)": "On restricted Hartree–Fock orbitals, in x2c-TZVPPall, plus MP2's change on going to x2c-QZVPPall with added diffuse functions. Hf to Hg instead have cc-pwCVTZ-PP and cc-pwCVQZ-PP, with core potentials. The valence is correlated, with any shells just under it, and the rest is frozen. It isn't extrapolated to a complete basis.", "thermal_terms": "An ideal gas at 1 bar, of rigid rotors with PBE0-D3(BJ)'s unscaled harmonic vibrations. The entropy of modes under about 100 cm⁻¹ is damped by Grimme's formula. Only one conformer counts, so entropies and free energies of floppy molecules are rough. All the methods share these terms, and the spin–orbit shift.", "charges_and_bond_orders": "Intrinsic charges and spin populations come from the DFT code's own form of intrinsic atomic orbitals, and bond orders are Wiberg–Mayer indices in similar orbitals.", "spin_orbit_coupling": "Only degenerate radicals' first-order lowering is counted, from their PBE0 orbitals, or for a free atom from the DFT code's built-in PBE atom."}, "check_against_measurements": "This kind of step is unchecked, as the check had no such case. On 16 measured enthalpies of reductive elimination (of H2, CH4, SiH4 or a halogen, mostly from groups 13 and 14), ωB97M-V is off by a mean of 11 kJ/mol (3.7%), and passes the marks that were set beforehand.", "check_of_the_search": "Of 139 random reactions that were searched again, with 2.5 times the effort and other random starts, 0 of 263 species and 2 of 32 saddles came out over 4 kJ/mol lower. The largest fall in a barrier was 41 kJ/mol (13%). The reaction enthalpies moved by a mean of 0.1 kJ/mol (0.04%). That leaves out 1 whose repeat hadn't ended.", "products_less_reactants": {"enthalpy_at_298_K_kJ_per_mol": {"ωB97M-V": 87.4, "PBE0-D3(BJ)": 93.5, "r²SCAN-D4": 85.3, "ωB97M(2)": 88.7, "CCSD(T)": 89.4}, "agreement": "The 5 values agree on its sign. They span 8 kJ/mol, or 9% of ωB97M-V's.", "its_parts_kJ_per_mol": {"ωB97M-V electronic energy": 105.1, "spin–orbit shift": 0.0, "PBE0-D3(BJ) zero-point energy": -18.1, "heating to 298 K": 0.4}, "PBE0-D3(BJ)_entropy_at_298_K_J_per_mol_K": 177, "ωB97M-V_Gibbs_energy_at_1_bar_kJ_per_mol": {"298 K": 35, "500 K": -3, "700 K": -42}, "D3(BJ)_dispersion's_part_of_PBE0's_value_kJ_per_mol": 20.4}, "barrier": {"path": "One step, in the reactant's spin, in which a hydrogen moves from the ligand's β carbon to the centre, through a four-membered ring. No other mechanism was searched, and one may be faster.", "search": "It's the lowest found in 48 tries with the learned potential OrbMol-v2, refined in PBE0-D3(BJ). Only the potential's own saddle, which lies close by, was followed downhill to both sides.", "check_against_measurements": "This reaction counts as unchecked, as the check had too few cases like it. A check on 9 measured activation energies (of β-hydride elimination from alkyls of B, Al and Ga, and of the decay of SiH4, Si2H6 and GeH4) missed its marks, as only 5 gave a saddle in PBE0. With ωB97M-V added for such saddles, 9 of the same cases give one, and ωB97M-V is off by a mean of 10 kJ/mol (6.3%), and most on Si2H6, whose saddle lies under its products. Its changes between like molecules are 83% off, and too few are clear for a verdict.", "from_the_separate_reactants_to_the_saddle_without_tunnelling": {"enthalpy_at_298_K_kJ_per_mol": {"ωB97M-V": 159.1, "PBE0-D3(BJ)": 156.3, "r²SCAN-D4": 142.6, "ωB97M(2)": 162.9, "CCSD(T)": 163.5}, "agreement": "The 5 values agree on its sign. They span 21 kJ/mol, or 13% of ωB97M-V's.", "its_parts_kJ_per_mol": {"ωB97M-V electronic energy": 177.5, "spin–orbit shift": 0.0, "PBE0-D3(BJ) zero-point energy": -16.8, "heating to 298 K": -1.6}, "PBE0-D3(BJ)_entropy_at_298_K_J_per_mol_K": -15, "ωB97M-V_Gibbs_energy_at_1_bar_kJ_per_mol": {"298 K": 164, "500 K": 166, "700 K": 168}, "D3(BJ)_dispersion's_part_of_PBE0's_value_kJ_per_mol": -6.6}, "saddle_in_PBE0-D3(BJ)": {"imaginary_wavenumber_cm⁻¹": 665, "breaking": [{"bond": "C–H", "length_Å": 1.665, "order": 0.3}, {"bond": "Ga–N", "length_Å": 2.045, "order": 0.49}], "forming": [{"bond": "Ga–H", "length_Å": 1.712, "order": 0.5}], "moving_hydrogen's_intrinsic_charge_e": -0.12, "centre's_intrinsic_charge_e": 0.81, "atoms_Å": "Ga 0.000 0.000 0.000; C 0.352 0.144 -3.061; C -0.788 -0.752 -2.627; N -0.668 -1.175 -1.253; C -1.706 -2.093 -0.861; H 0.256 0.412 -4.114; H 1.312 -0.356 -2.919; H 0.361 1.076 -2.486; H -0.810 -1.646 -3.267; H -1.747 -0.233 -2.810; H -1.581 -2.385 0.184; H -1.666 -3.005 -1.473; H -2.721 -1.676 -0.975; C 1.750 -2.424 0.708; C 1.356 -1.184 1.444; N 0.074 -0.996 1.785; C -0.130 -0.104 2.915; H 1.030 -2.655 -0.077; H 2.744 -2.324 0.274; H 1.756 -3.246 1.430; H 2.137 -0.744 2.073; H 1.695 -0.133 0.197; H 0.214 -0.575 3.841; H -1.194 0.106 3.025; H 0.391 0.857 2.809; C -2.754 1.265 0.302; C -1.650 2.230 0.678; N -0.352 1.798 0.221; C 0.695 2.714 0.585; H -2.778 1.100 -0.777; H -3.726 1.651 0.611; H -2.621 0.293 0.789; H -1.868 3.216 0.240; H -1.661 2.384 1.773; H 0.811 2.839 1.676; H 0.492 3.712 0.174; H 1.655 2.378 0.190"}}, "rates": {"method": "Transition-state theory for this one path, with no tunnelling or recrossing. It's capped where the step or its reverse would outrun the collisions of hard spheres 5 Å across. It's the forward rate alone, in the high-pressure limit, so a small molecule at a reactor's pressure can be far slower, and a surface far faster. The rates aren't checked against measurements, and an error of 10 kJ/mol changes one 8-fold at 300 °C. The methods share their entropies, whose error can be tenfold too, and isn't in the spread.", "200 °C": {"log10_of_the_rate_per_s": {"ωB97M-V": -5.3, "PBE0-D3(BJ)": -5.0, "r²SCAN-D4": -3.5, "ωB97M(2)": -5.7, "CCSD(T)": -5.8}, "spread_across_methods_in_powers_of_ten": 2.3, "in_ωB97M-V": {"set_by": "the saddle", "ΔH_kJ_per_mol": 159, "log10_of_the_prefactor_of_exp(−ΔH/RT)_per_s": 12.2}}, "300 °C": {"log10_of_the_rate_per_s": {"ωB97M-V": -2.1, "PBE0-D3(BJ)": -1.9, "r²SCAN-D4": -0.6, "ωB97M(2)": -2.5, "CCSD(T)": -2.5}, "spread_across_methods_in_powers_of_ten": 1.9, "in_ωB97M-V": {"set_by": "the saddle", "ΔH_kJ_per_mol": 159, "log10_of_the_prefactor_of_exp(−ΔH/RT)_per_s": 12.4}}, "400 °C": {"log10_of_the_rate_per_s": {"ωB97M-V": 0.1, "PBE0-D3(BJ)": 0.3, "r²SCAN-D4": 1.4, "ωB97M(2)": -0.2, "CCSD(T)": -0.2}, "spread_across_methods_in_powers_of_ten": 1.6, "in_ωB97M-V": {"set_by": "the saddle", "ΔH_kJ_per_mol": 159, "log10_of_the_prefactor_of_exp(−ΔH/RT)_per_s": 12.5}}}, "species": [{"species": "Ga(NEtMe)3", "name": "tris(ethylmethylamido)gallium", "formula": "C9H24GaN3", "spin": "singlet", "starts_relaxed": {"by the learned potential": 60, "by DFT, until clearly higher": 2}, "in_PBE0-D3(BJ)": {"bonds_to_the_centre": [{"ligand": "NEtMe", "count": 2, "distances_Å": {"Ga–N": 1.817}, "bond_order": 0.93, "relaxed_force_constant_N_per_m": 356, "ligand's_intrinsic_charge_e": -0.3}, {"ligand": "NEtMe", "count": 1, "distances_Å": {"Ga–N": 1.83}, "bond_order": 0.9, "relaxed_force_constant_N_per_m": 321, "ligand's_intrinsic_charge_e": -0.31}], "angles_degrees": {"N–Ga–N": [117, 121, 123]}, "centre's_charge_e": {"intrinsic": 0.92, "Bader": 1.67}, "dipole_moment_D": 0.27, "highest_filled_level_eV": -5.69, "orbital_gap_eV": 5.46, "zero_point_energy_kJ_per_mol": 869.7, "entropy_at_298_K_J_per_mol_K": 589, "strongest_harmonic_infrared_bands_[cm⁻¹,km/mol]": [[1033, 135], [1240, 111], [1258, 106], [2959, 296], [2967, 213]], "atoms_Å": "Ga 0.000 0.000 0.000; C -0.240 -2.823 -2.741; C -0.984 -2.213 -1.561; N -0.820 -0.787 -1.418; C -1.457 -0.004 -2.445; H -0.394 -3.903 -2.775; H 0.833 -2.631 -2.663; H -0.585 -2.411 -3.691; H -0.653 -2.699 -0.640; H -2.056 -2.451 -1.660; H -1.366 1.062 -2.227; H -2.530 -0.236 -2.527; H -1.015 -0.165 -3.436; C 1.571 -3.377 1.260; C 1.914 -2.087 0.527; N 1.206 -0.921 0.999; C 1.602 -0.466 2.307; H 0.505 -3.598 1.177; H 2.130 -4.217 0.841; H 1.817 -3.315 2.321; H 2.999 -1.914 0.606; H 1.708 -2.217 -0.538; H 1.397 -1.206 3.091; H 1.058 0.441 2.572; H 2.678 -0.239 2.348; C -2.757 1.543 0.519; C -1.551 2.435 0.304; N -0.301 1.740 0.481; C 0.818 2.622 0.691; H -2.768 0.707 -0.183; H -3.683 2.104 0.379; H -2.753 1.135 1.532; H -1.621 2.918 -0.687; H -1.590 3.258 1.032; H 0.667 3.250 1.580; H 0.991 3.302 -0.158; H 1.738 2.053 0.842"}}, {"species": "GaH(NEtMe)2", "name": "bis(ethylmethylamido)hydridogallium", "formula": "C6H17GaN2", "spin": "singlet", "starts_relaxed": {"by the learned potential": 36, "by DFT, until clearly higher": 3}, "in_PBE0-D3(BJ)": {"bonds_to_the_centre": [{"ligand": "H", "count": 1, "distances_Å": {"Ga–H": 1.543}, "bond_order": 0.93, "relaxed_force_constant_N_per_m": 235, "ligand's_intrinsic_charge_e": -0.15}, {"ligand": "NEtMe", "count": 2, "distances_Å": {"Ga–N": 1.816}, "bond_order": 0.98, "relaxed_force_constant_N_per_m": 361, "ligand's_intrinsic_charge_e": -0.29}], "angles_degrees": {"H–Ga–N": [119], "N–Ga–N": [122]}, "centre's_charge_e": {"intrinsic": 0.73, "Bader": 1.47}, "dipole_moment_D": 0.61, "highest_filled_level_eV": -5.77, "orbital_gap_eV": 5.49, "zero_point_energy_kJ_per_mol": 598.8, "entropy_at_298_K_J_per_mol_K": 472, "strongest_harmonic_infrared_bands_[cm⁻¹,km/mol]": [[603, 106], [1034, 144], [1235, 119], [2018, 134], [2978, 381]], "atoms_Å": "Ga 0.000 0.000 0.000; H -1.335 0.120 -0.765; C 2.235 1.821 2.556; C 2.197 1.585 1.052; N 0.870 1.517 0.491; C 0.218 2.797 0.365; H 3.266 1.871 2.915; H 1.727 1.011 3.085; H 1.744 2.757 2.826; H 2.755 2.390 0.551; H 2.734 0.662 0.820; H 0.828 3.496 -0.224; H -0.742 2.689 -0.142; H 0.020 3.274 1.334; C 3.067 -2.282 0.475; C 1.788 -1.939 1.228; N 0.654 -1.651 0.382; C 0.057 -2.819 -0.216; H 2.933 -3.160 -0.160; H 3.881 -2.497 1.171; H 3.372 -1.451 -0.164; H 1.532 -2.775 1.895; H 1.975 -1.083 1.881; H -0.235 -3.552 0.550; H 0.727 -3.332 -0.919; H -0.843 -2.546 -0.771"}}, {"species": "MeN=CHMe", "name": "N-methylethanimine", "formula": "C3H7N", "smiles": "CC=NC", "spin": "singlet"}], "run_times": ["search over shapes, conformers and spins, with the learned potential OrbMol-v2, 3 runs (11 to 37 atoms): 27 to 714 s each on 4 vCPUs (AMD EPYC).", "PBE0-D3(BJ) relaxations and vibrations, in the DFT code (37 atoms): 418 s on 16 vCPUs (AMD EPYC).", "single points in four functionals, with PBE0's charges and bond orders, in the DFT code, 2 runs (37 atoms): 272 to 299 s each on 16 vCPUs (AMD EPYC).", "PBE0-D3(BJ) relaxations and vibrations, in the DFT code (26 atoms): 374 s on 8 vCPUs (AMD EPYC).", "single points in four functionals, with PBE0's charges and bond orders, in the DFT code (26 atoms): 208 s on 8 vCPUs (AMD EPYC).", "PBE0-D3(BJ) relaxations and vibrations, in the DFT code (11 atoms): 15 s on 4 vCPUs (AMD EPYC).", "single points in four functionals, with PBE0's charges and bond orders, in the DFT code (11 atoms): 34 s on 4 vCPUs (AMD EPYC).", "CCSD(T) in a triple-zeta basis, and MP2 in a quadruple-zeta one, in the DFT code, 2 runs (37 atoms): 69 to 78 s each on one H200.", "CCSD(T) in a triple-zeta basis, and MP2 in a quadruple-zeta one, in the DFT code (26 atoms): 30 s on one H100.", "CCSD(T) in a triple-zeta basis, and MP2 in a quadruple-zeta one, in the DFT code (11 atoms): 12 s on 8 vCPUs (AMD EPYC).", "search for the saddle point, with the learned potential OrbMol-v2 (37 atoms): 1,501 s on 4 vCPUs (AMD EPYC).", "PBE0-D3(BJ) saddle search and vibrations, in the DFT code (37 atoms): 378 s on 16 vCPUs (AMD EPYC)."]}